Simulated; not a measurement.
{"formula": "MgSiP2", "space_group": "I-42d", "property": "point defect", "of": {"defect": "Mg vacancy"}, "method": {"name": "HSE06 supercell at one k-point, with the atoms held where r²SCAN left them after a search in PBEsol, and corrected for its size", "program": "VASP 6.6.1, with our DFT code for the band gap and the permittivities, and pydefect 0.10.1 for the correction", "known_error": "This sort of defect wasn't checked systematically, but donors' levels deeper than 0.1 eV were 0.3 eV from measured ones on average, and anion vacancies' 0.5 eV."}, "notes": ["Charges from +4 to −2 were calculated, in a supercell of 48 atoms whose images lie 10.4 Å apart. There, at one mean-value k-point, away from Γ, VASP relaxed 39 defect structures with PBEsol, and then, with r²SCAN, the best at each charge that the defect held. A relaxation stops, often at its first step in the second functional, once it is predicted to gain under 4 meV more in the first or 8 meV in the second, and that gain is counted. One that runs out of steps may have up to 50 meV left. The size correction (after Kumagai and Oba) uses a static permittivity of 10.0 to 10.4 by axis.", "The remaining notes are on the crystal's structure and ground state.", "The gap in r²SCAN is typically 20 to 30% too narrow, by our tests."], "caution": "Some of these results are doubtful; see the notes after them.", "values": {"host_band_gap_eV": 2.0, "stable_charges": null, "transition_levels": [{"charges": "+4/+3", "above_valence_band_eV": 0.33, "below_conduction_band_eV": 1.68}, {"charges": "+3/+2", "above_valence_band_eV": 0.4, "below_conduction_band_eV": 1.6}, {"charges": "+2/-1", "above_valence_band_eV": null, "below_conduction_band_eV": null}, {"charges": "-1/-2", "above_valence_band_eV": 1.02, "below_conduction_band_eV": 0.98}]}, "structure": {"cell": {"a": 5.722, "c": 10.192}, "sites": [["Mg", "4a", 0, 0, 0], ["Si", "4b", 0, 0, 0.5], ["P", "8d", 0.2927, 0.25, 0.125]], "relaxed_in": "r²SCAN", "starting_structure": "a calculated one from the Open Quantum Materials Database"}, "ground_state": {"method": "r²SCAN", "program": "our DFT code", "energy_above_hull_meV_per_atom": 0, "magnetic_order": "none"}, "notes_on_the_results": {"notes": ["VASP then ran HSE06 on eight of the defect's structures and on the perfect cell, with the atoms held. Those are the states that were stable in r²SCAN or might become so, and the hybrid hasn't tested any other charge. The valence-band top is the perfect cell's highest level, moved by r²SCAN's step from its k-point to the true top, and the gap of 2.0 eV is HSE06's by our DFT code.", "The study in r²SCAN has these doubts. The closed shell at a charge of 0 came out unstable beside a stable open one, from whose structure it wasn't started. So a lower form or spin of it may have been missed, and its energy and levels aren't settled. That charge may be the lowest in mid-gap, so the energy there isn't settled. With the Fermi level at the valence-band top, Si on Mg's site and a distant vacancy of Si together cost 1.4 eV less, so there this vacancy may turn into such a pair. The hybrid ran only on its structures, so a level beside a charge of 0 isn't settled here either.", "As the Fermi level rises through the gap, the defect's charge seems to go from +4 to +3, then +2, then −1, then −2. (+4/+3) lies 0.33 eV above the valence-band top and 1.68 eV below the conduction-band bottom. (+3/+2) lies 0.40 eV above the valence-band top and 1.60 eV below the conduction-band bottom. (+2/−1) isn't settled, and came out 0.50 eV above the valence-band top and 1.50 eV below the conduction-band bottom. It takes more than one electron at once (negative U), and there the charge +1 lies 0.22 eV higher and 0 lies 0.02 eV higher. (−1/−2) lies 1.02 eV above the valence-band top and 0.98 eV below the conduction-band bottom.", "Counting from the valence-band top, the study from r²SCAN's energies, in the same gap, has (+4/+3) at 0.27 eV; (+3/+2) at 0.35 eV; (+2/−1) at 0.45 eV; (−1/−2) at 1.14 eV. Not all of that study's levels are settled.", "At a charge of −2, its 4 nearest P (at first 2.54 Å away) move about 0.15 Å inwards. At a charge of −1, with one unpaired electron and 67% of the atoms' spin on two P, its 4 nearest P (at first 2.54 Å away) move about 0.1 Å inwards. At a charge of +2, one P atom nearby moves 2.7 Å, into the empty site, and then has 3 P at 2.25 to 2.39 Å. At a charge of +3, with one unpaired electron and 51% of the atoms' spin on one Si, one P atom nearby moves 2.6 Å, into the empty site, and then has 3 P at 2.26 to 2.38 Å. At a charge of +4, one P atom nearby moves 2.6 Å, into the empty site, and then has 3 P at 2.25 to 2.39 Å.", "At a charge of +4 at least one starting structure didn't settle, or rearranged the whole cell, and is left out. At a charge of 0 or above, the vacancy's holes can bond the anions around it in many ways. So further starting structures brought those anions together, or moved one towards the empty site. The most promising new structures, if any, were also relaxed in r²SCAN, and count where it finds them clearly lower. A still lower one isn't ruled out.", "At a charge of +2, +3 and +4 it has in effect become P on Mg's site beside a vacancy of P. No barrier to that change was calculated, so a plain vacancy may persist, with other levels. Only the nearest neighbours are listed, so longer bonds may be left out.", "The charge +3 is stable by only 0.04 eV, which is within this method's error, so it may not be stable at all."]}, "run_times": {"this_property": ["Our DFT code, r²SCAN single point (8 atoms, 75 k-points): 5 s on 4 vCPUs (AMD EPYC).", "Our DFT code, HSE06 single point with band energies (8 atoms, 75 k-points, bands at 4 k-points): 31 s on 16 vCPUs (AMD EPYC).", "Our DFT code, r²SCAN single point with band energies (8 atoms, 5×5×5 k-mesh, bands at 4 k-points): 7 s on 4 vCPUs (AMD EPYC).", "Our DFT code, r²SCAN DFPT Γ-point phonons, permittivity and Born charges with their ground state (8 atoms, 5×5×5 k-mesh, further k-points of its own for the field's response): 1.8 min on 4 vCPUs (Intel Xeon).", "pydefect, finite-size charge corrections, 53 runs: 2 to 3 s each on 4 vCPUs, summing to 2.1 min.", "Its runs, timed or not, include those on the perfect crystal, and the semilocal search for the defect's structures."]}}